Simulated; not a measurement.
{"formula": "AgCd2AlO4", "space_group": "I-42m", "property": "point defect", "of": {"defect": "Cd on Ag's site"}, "method": {"name": "HSE06 supercell at one k-point, with the atoms held where r²SCAN left them after a search in PBEsol, and corrected for its size", "program": "VASP 6.6.1, with our DFT code for the band gap and the permittivities, and pydefect 0.10.1 for the correction"}, "notes": ["Charges from +1 to −1 were calculated, in a supercell of 64 atoms whose images lie 10.2 Å apart. There, at one mean-value k-point, away from Γ, VASP relaxed ten defect structures with PBEsol, and then, with r²SCAN, the best at each charge that the defect held. A relaxation stops, often at its first step in the second functional, once it is predicted to gain under 4 meV more in the first or 8 meV in the second, and that gain is counted. One that runs out of steps may have up to 50 meV left. The size correction (after Kumagai and Oba) uses a static permittivity of 9.7 to 19.1 by axis.", "Only the nearest neighbours are listed, so longer bonds may be left out.", "A shallow level's depth isn't the hybrid's own, since the model takes its mass and permittivity from the study in r²SCAN.", "The remaining notes are on the crystal's structure and ground state.", "r²SCAN puts Cu's and Ag's filled d levels too high, so such a compound's gap is typically 0.8 to 1.5 eV too narrow, and can close."], "caution": "Some of these results are doubtful; see the notes after them.", "values": {"host_band_gap_eV": 1.36, "stable_charges": [1, 0], "transition_levels": [{"charges": "+1/0", "above_valence_band_eV": 1.34, "below_conduction_band_eV": 0.02, "kind": "shallow donor"}]}, "structure": {"cell": {"a": 5.116, "c": 8.756}, "sites": [["Ag", "2a", 0, 0, 0], ["Cd", "4d", 0, 0.5, 0.25], ["Al", "2b", 0, 0, 0.5], ["O", "8i", 0.2011, 0.2011, 0.3854]], "relaxed_in": "r²SCAN", "starting_structure": "a calculated one from the Alexandria database"}, "ground_state": {"method": "r²SCAN", "program": "our DFT code", "energy_above_hull_meV_per_atom": 93, "magnetic_order": "none"}, "notes_on_the_results": {"notes": ["VASP then ran HSE06 on two of the defect's structures and on the perfect cell, with the atoms held. Those are the states that were stable in r²SCAN or might become so, and the hybrid hasn't tested any other charge. The valence-band top is the perfect cell's highest level, moved by r²SCAN's step from its k-point to the true top, and the gap of 1.4 eV is HSE06's by our DFT code.", "As the Fermi level rises through the gap, the defect's charge goes from +1 to 0. (+1/0) is shallow: no deeper state of its electron was found, and a hydrogen-like model with a calculated band mass of 0.24 free-electron masses binds it by roughly 0.022 eV. No negative state was found to be stable in the gap.", "Counting from the valence-band top, the study from r²SCAN's energies, in the same gap, has (+1/0) shallow, about 0.022 eV from the conduction-band bottom by a hydrogen-like model.", "At a charge of +1, it has 4 O at 2.24 Å, where Ag had 4 O at 2.38 Å.", "In HSE06 some of the charge is in a band at a charge of 0, so that state is left out.", "At a charge of −1 the extra electrons spread widely from each of the search's usual starting structures that settled in PBEsol, whose conduction band lies too low. So four distorted starting structures were relaxed again at a k-point where that band lies 0.90 eV higher. None gave a settled structure with those electrons localised in the gap. A DX centre isn't ruled out.", "These further numbers aren't settled. A state at a charge of 0 isn't counted, since some of the charge is in a band. If it is counted, then by HSE06's own states, at +1 and 0, (+1/0) lies 0.65 eV inside the conduction band. The energy of so spread an electron depends on the cell. At its one k-point, the perfect crystal's lowest empty level lies 0.80 eV above the conduction-band bottom, and the electron gains up to 0.14 eV by exchange with itself."], "on_the_method": {"known_error": "This sort of defect wasn't checked systematically, but donors' levels deeper than 0.1 eV were 0.3 eV from measured ones on average, and anion vacancies' 0.5 eV."}}, "run_times": {"this_property": ["Our DFT code, r²SCAN single point (8 atoms, 75 k-points): 6 s on 4 vCPUs (AMD EPYC).", "Our DFT code, HSE06 single point with band energies (8 atoms, 147 k-points, bands at 2 k-points): 8.9 min on 16 vCPUs (AMD EPYC).", "Our DFT code, r²SCAN single point with band energies (8 atoms, 6×6×6 k-mesh, bands at 4 k-points): 7 s on 4 vCPUs (AMD EPYC).", "Our DFT code, r²SCAN DFPT Γ-point phonons, permittivity and Born charges with their ground state (8 atoms, 300 k-points, 9×9×9 k-mesh for the density and further k-points of its own for the field's response): 67 s on 16 vCPUs (AMD EPYC).", "Our DFT code, r²SCAN DFPT Γ-point phonons with their ground state (8 atoms, 12×12×12 k-mesh): 79 s on 16 vCPUs (AMD EPYC).", "pydefect, finite-size charge corrections, 10 runs: 2 to 3 s each on 4 vCPUs (AMD EPYC), summing to 23 s.", "Its runs, timed or not, include those on the perfect crystal, and the semilocal search for the defect's structures."]}}